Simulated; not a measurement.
{"formula": "Y3Pd2Al9", "space_group": "Immm", "property": "Bader charges", "method": {"name": "r²SCAN, with Bader's analysis of the density", "program": "our DFT code", "known_error": "In our tests on over 100 crystals, our DFT code's and VASP's mean charges of an element differed by 0.01 e in the median, and by about 0.3 e at most, in perchlorates, where our DFT code's match a calculation with all the electrons."}, "notes": ["Sites are numbered by element in the order of the structure's list, and are given only where an element's atoms differ by 0.05 e or more.", "A Bader charge is not an oxidation state: in a salt it's usually smaller, and in an alloy it also counts how the atoms share the space.", "Our own script averages the atoms' charges, and gives any maximum of the density on a bond between two like atoms of a non-metal or metalloid to those atoms.", "Electrons between the atoms, as in an electride, count as an atom's unless the density has a maximum there."], "structure": {"cell": {"a": 4.292, "b": 9.796, "c": 12.402}, "sites": [["Y", "2a", 0, 0, 0], ["Y", "4i", 0, 0, 0.3028], ["Pd", "4h", 0, 0.1983, 0.5], ["Al", "2d", 0.5, 0, 0.5], ["Al", "8l", 0, 0.282, 0.1297], ["Al", "8l", 0, 0.3659, 0.3437]], "relaxed_in": "r²SCAN", "starting_structure": "a calculated one from the Alexandria database"}, "values": {"mean_charges_e": {"Y": 1.55, "Pd": -2.38, "Al": 0.01}, "charges_of_unlike_sites_e": {"Y1": 1.5, "Y2": 1.57, "Al1": 0.26, "Al2": 0.13, "Al3": -0.16}, "mean_basin_volumes_Å3": {"Y": 16.1, "Pd": 27.4, "Al": 17.5}}, "ground_state": {"method": "r²SCAN", "program": "our DFT code", "energy_above_hull_meV_per_atom": 26, "magnetic_order": "none"}, "run_times": {"this_property": ["Our DFT code, r²SCAN single point with Bader charges (14 atoms, 375 k-points): 12 s on 16 vCPUs (AMD EPYC)."]}}